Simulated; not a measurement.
{"formula": "BiSbP", "space_group": "P-1", "property": "plasma frequency and Fermi velocity", "method": {"name": "r²SCAN+rVV10", "program": "The DFT code and BoltzTraP2 26.3.1", "known_error": "In our tests on 28 metals, its plasma frequencies missed the measured ones by 13% in the median and were mostly too high, most of all in the magnets Fe and FeSn, at 1.7 and 2.6 times the measured."}, "notes": ["BoltzTraP2 interpolated the bands from 13838 irreducible k-points. The sums over the Fermi surface are at 300 K, without spin–orbit coupling. The plasma frequency is Drude's, unscreened. All electrons are taken to have one mean free path λ, which isn't calculated. Correlations that make electrons heavier are left out."], "caution": "Some of these results are doubtful; see the notes after them.", "values": {"plasma_frequency_eV": 2.82, "rms_fermi_velocity_1e5_m_per_s": 7.05, "resistivity_times_mean_free_path_1e-16_ohm_m2": 47.5, "lowest_plasma_frequency_eV": 1.85, "highest_plasma_frequency_eV": 3.7, "resistivity_times_mean_free_path_along_best_axis_1e-16_ohm_m2": 29.1, "resistivity_times_mean_free_path_along_worst_axis_1e-16_ohm_m2": 91.3}, "structure": {"cell": {"a": 4.489, "b": 6.371, "c": 6.969, "alpha": 110.81, "beta": 103.24, "gamma": 101.68}, "sites": [["Bi", "2i", 0.1259, 0.4218, 0.3081], ["Sb", "2i", 0.2017, 0.9095, 0.3183], ["P", "2i", 0.4579, 0.8295, 0.0124]], "relaxed_in": "r²SCAN+rVV10", "starting_structure": "a calculated one from the Alexandria database"}, "ground_state": {"method": "r²SCAN+rVV10", "program": "dft", "energy_above_hull_meV_per_atom": 93, "magnetic_order": "none"}, "notes_on_the_results": {"notes": ["The plasma frequency is 3.70 eV at 9° from the normal to the ac plane, 2.60 at 12° from [101] and 1.85 at 17° from [10−1], with a root mean square of 2.82. On their own k-mesh, these sums have 0.18 states per eV and atom at the Fermi level.", "The resistivity times λ is 29.1 × 10⁻¹⁶ Ω m² at 11° from the normal to the ac plane, 56.0 at 19° from [101] and 91.3 at 12° from [10−1], with a harmonic mean of 47.5.", "These figures aren't quite converged: between the two densest k-meshes that were used, the lowest, the middle and the highest plasma frequency differ by 0.00, 0.08 and 0.16 eV, and their root mean square by 3%.", "The remaining notes are on the crystal's structure and ground state.", "Spin–orbit coupling takes the ground state's density of states at the Fermi level from 0.17 to 0.13 per eV per atom."]}, "run_times": {"this_property": ["r²SCAN+rVV10 single point with band energies, 14 runs (6 atoms, 324 k-points): from 10 s (bands at 254 k-points) to 79 s (bands at 2,767 k-points) on 16 vCPUs, summing to 5.5 min.", "BoltzTraP2, band interpolation and Boltzmann transport, 3 runs (6 atoms, 3 bands): from 5 s (254 irreducible k-points) to 18 s (1,775 irreducible k-points) on 4 vCPUs (AMD EPYC), summing to 31 s.", "BoltzTraP2, band interpolation and Boltzmann transport, 2 runs (6 atoms, 3 bands): 53 s (4,960 irreducible k-points) and 8.6 min (13,838 irreducible k-points) on 32 vCPUs (Intel Xeon).", "Together these used 6.6 vCPU-hours."]}}